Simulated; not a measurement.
{"series": "Exchange of X in FeX3 with H2O, in the gas", "what_changes": "the ligand X", "about": "These values are gathered from the members' own records, and the series may have further members that aren't given here. A pair of members is compared in the methods that have both. The methods disagree on it if two put it in opposite orders, each by more than any stated margin, and it's otherwise too close to tell if one is within that margin. Signs are counted likewise. A percentage is null where the mean size is within the margin. Agreement between methods doesn't show that they're right.", "quantities": [{"quantity": "the reaction's enthalpy at 298 K, in kJ/mol", "methods_and_checks": ["Single points, in Gaussian bases, on PBE0-D3(BJ) structures, with shared vibrational and spin–orbit terms. CCSD(T) is in a triple-zeta basis, with MP2's correction to quadruple zeta. A member may never have been made. The check that follows covers only the members that are marked as within it. On 30 measured exchange enthalpies (nearly all the mean, per ligand, of replacing all of a centre's halides, methyls or hydrides with HF or water), ωB97M-V is off by a mean of 5 kJ/mol (11%), and passes the marks that were set beforehand."], "members": [{"member": "Fe(acac)3 (X = acac, acetylacetonato)", "note": "The methods disagree on the spin of Fe(acac)3: the doublet is lower in ωB97M(2). Every value is for the sextet. ", "ωB97M-V": 60.2, "PBE0-D3(BJ)": 51.5, "r²SCAN-D4": 54.2, "ωB97M(2)": 60.1}, {"member": "Fe(hfac)3 (X = hfac, hexafluoroacetylacetonato)", "note": "The methods disagree on the spin of Fe(hfac)3: the doublet is lower in ωB97M(2). Every value is for the sextet. ", "ωB97M-V": 76.1, "PBE0-D3(BJ)": 69.4, "r²SCAN-D4": 73.7, "ωB97M(2)": 75.9}, {"member": "Fe(Me-amd)3 (X = Me-amd, N,N'-dimethylacetamidinato)", "note": "The methods disagree on the spin of Fe(Me-amd)3: the doublet is lower in r²SCAN-D4 and ωB97M(2). Every value is for the sextet.", "ωB97M-V": 11.0, "PBE0-D3(BJ)": 6.1, "r²SCAN-D4": 10.7, "ωB97M(2)": 14.6}, {"member": "Fe(iPr-amd)3 (X = iPr-amd, N,N'-diisopropylacetamidinato)", "note": "The methods disagree on the spin of Fe(iPr-amd)3: the doublet is lower in ωB97M(2). Every value is for the sextet.", "ωB97M-V": 22.5, "PBE0-D3(BJ)": 4.0, "r²SCAN-D4": 7.6, "ωB97M(2)": 19.3}, {"member": "Fe(dmap)3 (X = dmap, 1-dimethylamino-2-propoxo)", "ωB97M-V": 11.4, "PBE0-D3(BJ)": 9.3, "r²SCAN-D4": 9.9, "ωB97M(2)": 10.7}], "agreement": {"margin": 4.0, "all methods": {"on_each_member's_sign": {"agree": 4, "disagree": 0, "too_close_to_tell": 1}, "on_each_pair's_order": {"agree": 7, "disagree": 1, "too_close_to_tell": 2}}, "PBE0-D3(BJ) against ωB97M-V": {"on_each_member's_sign": {"agree": 4, "disagree": 0, "too_close_to_tell": 1}, "on_each_pair's_order": {"agree": 7, "disagree": 1, "too_close_to_tell": 2}, "mean_difference": -8.18, "mean_absolute_difference_as_percent_of_the_mean_size": 22.6, "mean_absolute_difference_in_changes_between_members_as_percent_of_their_mean_size": 20.4}, "r²SCAN-D4 against ωB97M-V": {"on_each_member's_sign": {"agree": 5, "disagree": 0}, "on_each_pair's_order": {"agree": 7, "disagree": 0, "too_close_to_tell": 3}, "mean_difference": -5.02, "mean_absolute_difference_as_percent_of_the_mean_size": 13.9, "mean_absolute_difference_in_changes_between_members_as_percent_of_their_mean_size": 18.8}, "ωB97M(2) against ωB97M-V": {"on_each_member's_sign": {"agree": 5, "disagree": 0}, "on_each_pair's_order": {"agree": 9, "disagree": 0, "too_close_to_tell": 1}, "mean_difference": -0.12, "mean_absolute_difference_as_percent_of_the_mean_size": 4.3, "mean_absolute_difference_in_changes_between_members_as_percent_of_their_mean_size": 7.9}}}, {"quantity": "the saddle point's enthalpy over the separate reactants at 298 K, in kJ/mol", "methods_and_checks": ["Single points, in Gaussian bases, on PBE0-D3(BJ) structures, with shared vibrational and spin–orbit terms. CCSD(T) is in a triple-zeta basis, with MP2's correction to quadruple zeta. A member may never have been made. The check that follows covers only the members that are marked as within it. A check on 9 measured activation energies (of β-hydride elimination from alkyls of B, Al and Ga, and of the decay of SiH4, Si2H6 and GeH4) missed its marks, as only 5 gave a saddle in PBE0. With ωB97M-V added for such saddles, 9 of the same cases give one, and ωB97M-V is off by a mean of 10 kJ/mol (6.3%), and most on Si2H6, whose saddle lies under its products. Its changes between like molecules are 83% off, and too few are clear for a verdict. Any complex of the two reactants isn't calculated here. Where a Lewis acid meets a base such as NH3 or H2O, the barrier from their complex can be higher by 100 kJ/mol or more."], "members": [{"member": "Fe(hfac)3 (X = hfac, hexafluoroacetylacetonato)", "note": "In enthalpy the saddle lies below the separate products, so parting those takes more than this barrier. The methods disagree on the spin of Fe(hfac)3: the doublet is lower in ωB97M(2). Every value is for the sextet. ", "ωB97M-V": 68.4, "PBE0-D3(BJ)": 67.5, "r²SCAN-D4": 63.8, "ωB97M(2)": 71.6}, {"member": "Fe(Me-amd)3 (X = Me-amd, N,N'-dimethylacetamidinato)", "note": "In enthalpy the saddle lies below the separate products, so parting those takes more than this barrier. The methods disagree on the spin of Fe(Me-amd)3: the doublet is lower in r²SCAN-D4 and ωB97M(2). Every value is for the sextet. ", "ωB97M-V": 7.8, "PBE0-D3(BJ)": -2.5, "r²SCAN-D4": -2.7, "ωB97M(2)": 7.0}, {"member": "Fe(iPr-amd)3 (X = iPr-amd, N,N'-diisopropylacetamidinato)", "note": "The methods disagree on the spin of Fe(iPr-amd)3: the doublet is lower in ωB97M(2). Every value is for the sextet.", "ωB97M-V": 40.6, "PBE0-D3(BJ)": 14.4, "r²SCAN-D4": 8.8, "ωB97M(2)": 35.2}, {"member": "Fe(dmap)3 (X = dmap, 1-dimethylamino-2-propoxo)", "note": "The saddle lies below the separate reactants, which first bind to each other. In enthalpy the saddle lies below the separate products, so parting those takes more than this barrier.", "ωB97M-V": -4.3, "PBE0-D3(BJ)": -3.8, "r²SCAN-D4": -13.0, "ωB97M(2)": -2.3}], "agreement": {"margin": 4.0, "all methods": {"on_each_member's_sign": {"agree": 2, "disagree": 0, "too_close_to_tell": 2}, "on_each_pair's_order": {"agree": 5, "disagree": 0, "too_close_to_tell": 1}}, "PBE0-D3(BJ) against ωB97M-V": {"on_each_member's_sign": {"agree": 2, "disagree": 0, "too_close_to_tell": 2}, "on_each_pair's_order": {"agree": 5, "disagree": 0, "too_close_to_tell": 1}, "mean_difference": -9.23, "mean_absolute_difference_as_percent_of_the_mean_size": 31.3, "mean_absolute_difference_in_changes_between_members_as_percent_of_their_mean_size": 35.7}, "r²SCAN-D4 against ωB97M-V": {"on_each_member's_sign": {"agree": 3, "disagree": 0, "too_close_to_tell": 1}, "on_each_pair's_order": {"agree": 6, "disagree": 0}, "mean_difference": -13.9, "mean_absolute_difference_as_percent_of_the_mean_size": 45.9, "mean_absolute_difference_in_changes_between_members_as_percent_of_their_mean_size": 33.2}, "ωB97M(2) against ωB97M-V": {"on_each_member's_sign": {"agree": 3, "disagree": 0, "too_close_to_tell": 1}, "on_each_pair's_order": {"agree": 6, "disagree": 0}, "mean_difference": -0.25, "mean_absolute_difference_as_percent_of_the_mean_size": 9.4, "mean_absolute_difference_in_changes_between_members_as_percent_of_their_mean_size": 11.4}}}]}